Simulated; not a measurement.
{"property": "how strain changes a hop's barrier", "host": "rutile GeO2", "formula": "GeO2", "defect": "an interstitial Ca", "symbol": "Ca_i", "method": "Plane-wave PAW DFT, in a supercell of 144 sites with one k-point away from Γ, Gaussian smearing of 0.01 eV and no symmetry, at 0 K and without vibrations, dispersion or spin–orbit coupling. The starts are the lowest form and the highest saddle of the lowest path for long-range travel that a search with elastic bands had found in r²SCAN, without strain and with an older build. r²SCAN relaxed the atoms to 0.005 eV/Å without strain, and to 0.01 at each strain of the series. The saddle, to twice those forces, came from a minimum-mode search that tested its curvature and order once but not its ends, and was mostly followed by relaxations across that mode and our own Newton steps along it. HSE06 and PBEsol each moved the atoms again, without strain. Each method has its own lattice and elastic constants, and its cutoff's middle is 570 eV in r²SCAN, 510 eV in HSE06 and 510 eV in PBEsol. Each relaxed cell was searched for lower electronic states. A strained one starts from the unstrained structure and magnetic order, so another form may come lower under strain. Dipoles come from the stress less the perfect supercell's, averaged over the defect's own symmetry. Charged formation energies have Kumagai and Oba's correction, with r²SCAN's static permittivity and its slope in the strain. Their dipoles take the band edge's own slope, in place of the program's estimated offset. A barrier is a plain difference of energies.", "known_error": "This kind missed its check against measurements. The main methods missed five measured migration volumes, all small, by 93% of their mean size on average. Only one was in a host with a gap, germanium, where r²SCAN has the right sign but over twice the size. No saddle's anisotropy was checked. A migration volume can depend on the supercell's size, mostly in oxides and Ge. In r²SCAN a larger supercell changed 13 of 77 migration volumes by over 10% and 0.5 Å³, with a median of 19% among those. Ten of them were among the 32 in oxides, and two among the five in Ge.", "definitions": "Strain and stress are positive in tension. The conventional cell's a lies along x and its b in the plane of x and y, and tensors are listed as xx, yy, zz, yz, xz and xy. The elastic dipole is minus the formation energy's slope in the strain, with the atoms' chemical potentials fixed. The relaxation volume is that energy's slope in the pressure, where 1 Å³ is 6.24 meV/GPa. It's the crystal's change of volume at a fixed number of sites. An atom's listed neighbours are only its nearest, and may leave out bonds that are over about a tenth longer. A charged defect's values depend on where its electrons go, and have the Fermi level tied to the valence band's top unless they name the conduction band. Where a strain splits either edge, dipoles and slopes take its mean. The barrier is the saddle's energy over the lowest form's, which needn't lie beside it, and leaves out the defect's formation. The migration dipole is the saddle's less the mean over the lowest form's orientations, and a positive migration volume means that pressure raises the barrier. Under biaxial strain the crystal is a film on the named plane with a free face, and under uniaxial stress a bar along the named direction with free sides, both by linear elasticity. Slopes are for the printed orientation under each equivalent plane or direction. The series takes at each sign the one that lowers the energy most, as if the defect could turn, and does so for the form and the saddle separately, so it gives the easiest copy of this hop, which needn't be enough for long-range travel. The barrier's slopes hold only while a strain splits the lowest form's orientations by less than kT.", "notes": ["The search for this path had a lower r²SCAN barrier in a larger supercell, so the barrier here, and any rate from it, probably depends on the cell's size.", "Another form lay within 0.15 eV of the lowest, and could fall below it under strain.", "This charge needn't be the stable one at a given Fermi level.", "Without strain, one such path runs only along one line, or any equivalent one, and the search found none as low that spreads further."], "host_crystal": {"space_group": "P4_2/mnm", "a_b_c_Å": {"r²SCAN": [4.412, 4.412, 2.87], "HSE06": [4.408, 4.408, 2.861], "PBEsol": [4.428, 4.428, 2.884]}, "volume_per_atom_Å3": {"r²SCAN": 9.31, "HSE06": 9.27, "PBEsol": 9.42}, "bulk_modulus_GPa": {"r²SCAN": 241, "HSE06": 244, "PBEsol": 220}, "elastic_constants_in_r²SCAN_GPa": {"C11": 324, "C12": 181, "C13": 177, "C33": 581, "C44": 157, "C66": 259}, "band_gap_eV": {"r²SCAN": 2.5, "HSE06": 3.85, "PBEsol": 1.58}, "gap_under_pressure_meV_per_GPa": {"r²SCAN": 51.4, "HSE06": 52.8, "PBEsol": 51.4}}, "lowest_form": {"charge": 2, "net_spin_μB": 0, "structure_in_r²SCAN": {"point_group_within_0.1_Å": "m", "in_words": "One Ca has 3 O at 2.01 to 2.03 Å, 4 O at 2.40 to 2.47 Å and 1 Ge at 2.74 Å, and lies 0.75 Å from a site of Ge, which in the perfect crystal has 6 neighbours at a mean 1.89 Å. One Ge lies between the sites, with 4 O at 1.75 to 1.84 Å and 2 O at 2.08 Å. The host's other largest moves are O by 0.45 Å, O by 0.45 Å and O by 0.36 Å.", "nearest_atoms_Å": ["Ca 0.13 1.36 0.00", "Ge -0.13 -1.36 0.00", "O 1.46 -0.64 0.00", "O -1.53 -2.48 0.00", "O -0.87 -0.39 -1.38", "O -0.87 -0.39 1.38", "O -1.77 2.00 0.00", "O 1.05 1.50 -1.80", "O 1.05 1.50 1.80", "O 0.68 -2.78 1.29", "O 0.68 -2.77 -1.29", "O 1.25 3.57 0.00"]}, "Bader_charges_and_volumes_in_r²SCAN": "Ca +1.52 e and 9.6 Å³; Ge +2.51 e and 5.8 Å³; the perfect host's Ge +2.61 e and 5.9 Å³; the perfect host's O -1.31 e and 11.0 Å³", "elastic_dipole_eV": {"r²SCAN": [49.3, 28.1, 36.1, 0.0, 0.0, -0.3], "HSE06": [49.7, 29.1, 36.6, 0.0, 0.0, -0.2], "PBEsol": [45.0, 25.5, 32.9, 0.0, 0.0, -0.5]}, "relaxation_volume_Å3": {"r²SCAN": 25.5, "HSE06": 25.6, "PBEsol": 25.4}, "relaxation_volume_with_the_Fermi_level_at_the_conduction_band_Å3": {"r²SCAN": 41.9, "HSE06": 42.5, "PBEsol": 41.9}}, "saddle": {"charge": 2, "net_spin_μB": 0, "structure_in_r²SCAN": {"point_group_within_0.1_Å": "2/m", "in_words": "One Ca lies between the sites, with 6 O at 2.03 to 2.17 Å, 2 Ge at 2.60 Å and 4 Ge at 2.83 Å. The host's other largest moves are O by 0.43 Å, O by 0.43 Å, Ge by 0.39 Å and Ge by 0.39 Å.", "nearest_atoms_Å": ["Ca 0.00 0.00 0.00", "O 1.07 1.73 0.00", "O -1.07 -1.73 0.00", "O 1.45 -0.85 1.37", "O 1.45 -0.85 -1.37", "O -1.45 0.85 -1.37", "O -1.45 0.85 1.37", "Ge 2.60 -0.05 0.00", "Ge -2.60 0.05 0.00", "Ge 0.07 2.43 1.46", "Ge 0.07 2.43 -1.46", "Ge -0.07 -2.43 -1.46", "Ge -0.07 -2.43 1.46"]}, "Bader_charges_and_volumes_in_r²SCAN": "Ca +1.45 e and 8.7 Å³", "elastic_dipole_eV": {"r²SCAN": [42.8, 50.0, 15.4, 0.0, 0.0, 4.1], "HSE06": [44.7, 51.7, 15.0, 0.0, 0.0, 4.3], "PBEsol": [37.8, 44.7, 14.6, 0.0, 0.0, 4.0]}, "relaxation_volume_Å3": {"r²SCAN": 27.6, "HSE06": 28.5, "PBEsol": 27.1}, "relaxation_volume_with_the_Fermi_level_at_the_conduction_band_Å3": {"r²SCAN": 44.1, "HSE06": 45.4, "PBEsol": 43.6}}, "hop": {"largest_moves_between_its_ends": "Ca by (0.0, 0.0, 1.4) Å", "barrier_eV": {"r²SCAN": 0.39, "HSE06": 0.4, "PBEsol": 0.33}, "migration_dipole_eV": {"r²SCAN": [4.0, 11.3, -20.7, 0.0, 0.0, 4.1], "HSE06": [5.2, 12.3, -21.7, 0.0, 0.0, 4.3], "PBEsol": [2.5, 9.4, -18.3, 0.0, 0.0, 4.0]}, "migration_volume_Å3": {"r²SCAN": 2.1, "HSE06": 2.8, "PBEsol": 1.7}, "slopes_of_the_barrier": {"meV_per_%_of_biaxial_strain": {"(0 0 1)": {"r²SCAN": -280, "HSE06": -307, "PBEsol": -233}}, "meV_per_%_of_strain_under_uniaxial_stress": {"[1 0 0]": {"r²SCAN": -21, "HSE06": -33, "PBEsol": -6}, "[0 1 0]": {"r²SCAN": -127, "HSE06": -136, "PBEsol": -110}}}, "classical_rates_with_an_assumed_prefactor_of_1e13_per_s": {"at_400_°C": {"log10_of_hops_per_s": {"r²SCAN": 10.1, "HSE06": 10.0, "PBEsol": 10.6}, "factor_at_1_GPa_of_pressure": {"r²SCAN": 0.8, "HSE06": 0.74, "PBEsol": 0.83}, "range_of_the_methods_in_decades": 0.6}}}, "agreement_of_the_methods": "Each of the defect's volumes and slopes has 3 methods. Of the 8 that aren't close to zero, they agree on every sign, and their range is a median 12% of the largest size.", "series_in_r²SCAN": {"hydrostatic_pressure": {"volume_change_%": [-1.5, 0.0, 1.5], "pressure_GPa": [3.79, 0.0, -3.44], "lowest_form": {"mean_distance_from_Ca_to_its_3_nearest_O_Å": [2.012, 2.02, 2.028]}, "saddle": {"mean_distance_from_Ca_to_its_6_nearest_O_Å": [2.114, 2.126, 2.137]}, "barrier_eV": [0.429, 0.393, 0.332]}, "biaxial_strain_on_(0 0 1)": {"strain_%": [-2.0, -1.0, 0.0, 1.0, 2.0], "stress_GPa": [-8.91, -4.21, 0.0, 3.72, 6.98], "volume_change_per_unit_strain": 1.39, "lowest_form": {"mean_distance_from_Ca_to_its_3_nearest_O_Å": [2.009, 2.015, 2.02, 2.025, 2.031]}, "saddle": {"mean_distance_from_Ca_to_its_6_nearest_O_Å": [2.101, 2.112, 2.126, 2.139, 2.153]}, "barrier_eV": [0.778, 0.631, 0.393, 0.079, null], "notes": ["Where the barrier is null for no other reason, the saddle's structure has come level with the lowest form or below it, so the hop has changed."]}, "uniaxial_stress_along_[1 0 0]_unless_another_is_named": {"strain_%": [-1.0, 0.0, 1.0], "stress_GPa": [-2.09, 0.0, 2.06], "volume_change_per_unit_strain": 0.37, "lowest_form": {"direction": ["[0 1 0]", null, "[1 0 0]"], "mean_distance_from_Ca_to_its_3_nearest_O_Å": [2.02, 2.02, 2.022]}, "saddle": {"direction": ["[1 0 0]", null, "[0 1 0]"], "mean_distance_from_Ca_to_its_6_nearest_O_Å": [2.119, 2.126, 2.126]}, "barrier_eV": [0.574, 0.393, 0.424]}}, "run_times": ["r²SCAN relaxation and search for lower states of the perfect supercell, in the DFT code (144 atoms): 155 s on 8 vCPUs (Intel Xeon).", "r²SCAN relaxation and search for lower states, in the DFT code (145 atoms): 185 s on 8 vCPUs (AMD EPYC 9755).", "r²SCAN relaxations and searches for lower states under strain of the perfect supercell, in the DFT code, 4 runs (144 atoms): 183 to 333 s each on 8 vCPUs (AMD EPYC).", "r²SCAN relaxations and searches for lower states under strain, in the DFT code (145 atoms): 1,162 s on 8 vCPUs (AMD EPYC 9755).", "r²SCAN saddle search and search for lower states, in the DFT code (145 atoms): 657 s on 8 vCPUs (AMD EPYC 9755).", "r²SCAN saddle searches and searches for lower states under strain, in the DFT code (145 atoms): 1,104 s on 8 vCPUs (AMD EPYC 9755).", "HSE06 relaxation and search for lower states of the perfect supercell, in the DFT code (144 atoms): 21 s on one H200.", "HSE06 relaxation and search for lower states, in the DFT code (145 atoms): 31 s on one H100.", "HSE06 saddle search and search for lower states, in the DFT code (145 atoms): 26 s on one H100.", "PBEsol relaxation and search for lower states of the perfect supercell, in the DFT code (144 atoms): 51 s on 8 vCPUs (AMD EPYC).", "PBEsol relaxation and search for lower states, in the DFT code (145 atoms): 99 s on 8 vCPUs (AMD EPYC 9755).", "PBEsol saddle search and search for lower states, in the DFT code (145 atoms): 105 s on 8 vCPUs (AMD EPYC 9755)."]}